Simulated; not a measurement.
{"material": "amorphous Si₆₃Al₃₇ oxynitride with 19% N", "nominal_atomic_percent": {"Al": 13.92, "N": 11.85, "O": 50.52, "Si": 23.71}, "how_its_cells_were_made": "The learned potential PET-MAD-S 1.6 cooled 6 melts of about 101 atoms (starting temperature 3600 to 4100 K) at 80 to 91 K/ps, with its pressure corrected to DFT's, to 45% of their starting temperature, and then to 300 K in a few ps. VASP, in r²SCAN+rVV10 without spin, then relaxed each glass's atoms and volume at 0 K. Springs kept the hot anions from pairing. So fast a quench leaves more disorder than a real glass has, and the composition may really crystallise or unmix.", "cell": "Number 5 of 6. One cell's values scatter about the glass's.", "atoms_in_the_cell": {"Al": 14, "N": 12, "O": 51, "Si": 24}, "structure": {"method": "A learned potential's quench, last relaxed in r²SCAN+rVV10 by our DFT code.", "cubic_cell_side_angstrom": 10.794, "positions_angstrom": {"Al": [[2.15, 3.91, 9.12], [5.34, 4.92, 6.0], [10.2, 3.74, 4.82], [3.59, 6.71, 4.33], [8.58, 1.55, 4.84], [3.43, 1.09, 4.19], [3.63, 2.4, 7.07], [5.09, 0.64, 9.54], [6.48, 3.08, 3.66], [7.4, 5.92, 4.4], [8.98, 7.96, 9.71], [1.59, 7.62, 3.0], [6.61, 2.41, 6.88], [7.43, 5.9, 9.72]], "N": [[3.63, 5.29, 5.42], [7.71, 1.16, 3.1], [1.46, 2.26, 9.28], [9.45, 1.69, 8.76], [0.77, 6.73, 7.47], [3.68, 0.68, 10.72], [3.24, 6.87, 2.6], [1.11, 10.68, 9.45], [10.3, 0.27, 2.07], [6.69, 8.83, 6.59], [10.18, 8.81, 0.09], [2.67, 0.49, 2.6]], "O": [[8.13, 6.54, 2.63], [8.25, 9.09, 1.97], [9.77, 2.44, 3.66], [4.53, 8.13, 5.14], [6.1, 4.7, 4.38], [1.04, 4.24, 4.94], [3.47, 6.38, 8.37], [10.21, 4.31, 7.88], [3.73, 4.2, 9.77], [5.86, 5.58, 9.06], [6.67, 1.44, 9.64], [0.24, 9.12, 6.02], [5.13, 3.34, 6.85], [0.14, 6.67, 3.07], [1.15, 5.2, 9.62], [7.2, 2.56, 5.22], [0.84, 0.31, 4.45], [7.73, 7.29, 0.15], [7.67, 3.42, 7.78], [9.57, 2.72, 6.11], [10.2, 8.74, 8.44], [3.71, 1.22, 8.34], [8.52, 0.11, 0.16], [9.06, 2.46, 1.01], [5.82, 7.71, 1.89], [5.38, 0.03, 1.79], [7.6, 7.41, 8.58], [2.44, 3.74, 7.28], [3.37, 10.49, 5.32], [6.03, 10.1, 4.22], [1.78, 8.09, 9.55], [6.3, 0.71, 6.96], [5.16, 1.72, 3.69], [1.07, 9.14, 2.49], [3.05, 2.47, 5.33], [9.2, 0.1, 5.53], [2.8, 8.61, 7.17], [7.23, 3.82, 2.28], [3.66, 9.05, 1.11], [9.69, 4.76, 1.69], [9.52, 6.28, 9.41], [2.19, 7.9, 4.73], [4.27, 6.65, 0.07], [7.84, 4.47, 10.56], [5.42, 9.88, 8.83], [9.13, 5.14, 4.32], [0.55, 0.8, 7.02], [6.81, 6.02, 6.33], [9.06, 7.35, 6.44], [7.99, 10.22, 8.56], [6.91, 7.59, 4.33]], "Si": [[7.5, 7.38, 6.99], [10.47, 7.96, 6.98], [9.21, 3.06, 7.71], [2.46, 4.1, 5.64], [0.55, 9.12, 9.7], [7.41, 7.73, 1.68], [10.77, 10.71, 5.78], [3.1, 8.95, 5.63], [2.26, 7.4, 8.14], [6.18, 0.47, 3.1], [9.42, 9.91, 1.11], [6.09, 8.74, 5.03], [3.77, 10.65, 1.4], [6.57, 10.1, 7.73], [8.36, 3.92, 1.14], [10.78, 5.63, 8.64], [1.04, 10.68, 2.86], [9.2, 1.56, 2.33], [8.14, 0.77, 9.53], [0.3, 1.19, 8.62], [4.22, 7.54, 1.41], [4.36, 5.67, 9.58], [2.49, 0.96, 9.6], [9.63, 5.85, 2.84]]}}, "density": {"method": "The volume that VASP's r²SCAN+rVV10 gave after the learned potential's quench.", "known_error": "It was 4% from the measured density (root mean square) in 45 oxide glasses and dense films.", "g_per_cm3": 2.69}, "thermal_conductivity": {"method": "Calculated by the harmonic theory of Allen and Feldman, in r²SCAN+rVV10 without spin, by our plane-wave PAW DFT code. That relaxed the cell's atoms again at its volume, to 0.003 eV/Å, and found its force constants by perturbation theory, at 500 eV and Γ. They were interpolated to 4×4×4 wavevectors, with the long-ranged forces of the Born charges. A mode's diffusivity sums its couplings to the others by the heat flux, and we gave that sum's delta function a Gaussian's standard deviation of 1.6 meV, which is four spacings of the lower half of the modes. The modes have Bose–Einstein statistics, and the structure is frozen at every temperature. Anharmonicity, the long free paths of sound waves, any electrons' heat and a film's interfaces are left out.", "known_error": "It usually reads low, and it failed its check on films. For about 55 bulk oxide glasses at room temperature, it gave a median 0.8 of the measured value, and 0.65 to 1.1 for eight in ten. About a quarter of those were measured as diffusivities, which we multiplied by our own heat capacities. For 19 oxide and nitride films the median was 0.8 too, but that range was 0.5 to 1.6, and it predicted the changes between one laboratory's films no better than assuming none. In–Zn and In–Ga–Zn oxides read 0.45 to 0.75, and no oxide of Hf or Zr could be checked. Other temperatures are nearly unchecked, and the cold values can be much lower still, as Si₃N₄'s was at 100 K.", "at_300_k_w_per_m_k": 1.1, "along_x_y_and_z_at_300_k_w_per_m_k": [1.22, 1.12, 0.96], "by_temperature_w_per_m_k": {"100 K": 0.46, "150 K": 0.696, "200 K": 0.872, "250 K": 1.0, "300 K": 1.1, "400 K": 1.23, "500 K": 1.31, "600 K": 1.36}}, "dielectric_response": {"method": "Perturbation theory in r²SCAN+rVV10 by our DFT code, on a shifted 2×2×2 mesh, with the ions' part from the harmonic modes at Γ. One soft mode can dominate that part in a cell.", "known_error": "These weren't themselves checked against measurements. In 356 oxide cells both constants were a median 2% above those of a method in VASP, whose static constant erred by about 25% against measured oxides. That one was 1.6 to 1.8 times too high for five of nine films with much La or Zr, and only 0.4 to 0.6 of the four highest measured constants, those of Nb₂O₅, SrTa₂O₆, LaLuO₃ and a bismuth borate.", "electronic_dielectric_constant": 2.68, "static_dielectric_constant": 6.15, "mean_born_charges_e": {"Al": 2.75, "N": -2.06, "O": -1.77, "Si": 3.19}}, "run_times": ["r²SCAN+rVV10 relaxation, perturbation theory with a field and Allen–Feldman sums in our DFT code (101 atoms): 351 s on 16 vCPUs (AMD EPYC)."]}